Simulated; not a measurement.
{"formula": "Sb2S3", "space_group": "R-3m", "property": "Seebeck coefficient against doping and temperature", "of": {"carriers": "holes"}, "method": {"name": "Boltzmann equation at a constant relaxation time, on HSE06's bands with spin–orbit coupling, as our own script fitted them to its levels and r²SCAN's", "program": "The DFT code and BoltzTraP2 26.3.1", "known_error": "In our tests on 16 doped crystals with gaps under 1 eV in r²SCAN, it missed 66 measured coefficients by 20 μV/K in the median, and nine in ten by under 70. Our checks add no k-points between the lines that a note describes, so a value can occasionally be off by several times what they show, above all where many bands cross near an edge, as in a supercell."}, "notes": ["Each mass is that of one parabolic band with as many holes and the same conductivity or Seebeck coefficient. Those are of the holes alone, and count the undoped crystal's own among them.", "The values without an axis are for grains of all orientations side by side.", "While one sign of carrier conducts, the coefficient depends on how the relaxation time changes with energy, and not on its length. The second set of values has scattering in proportion to the density of states, which in doped crystals missed measurements by more, nearly always falling short, and sometimes had the wrong sign.", "Doping only moves the Fermi level in the static crystal's bands, which is crude at 10²¹ per cm³. Phonon drag and polarons are left out, and whether the crystal can be so doped or so heated isn't calculated.", "The remaining notes are on the crystal's structure and ground state.", "Without spin–orbit coupling, a narrow gap in r²SCAN+rVV10 of a compound of Sb, Te, Hg or Tl can be too wide as well as too narrow."], "caution": "Some of these results are doubtful; see the notes after them.", "structure": {"cell": {"a": 3.891, "c": 27.869}, "sites": [["Sb", "6c", 0, 0, 0.3983], ["S", "3a", 0, 0, 0], ["S", "6c", 0, 0, 0.2172]], "relaxed_in": "r²SCAN+rVV10", "starting_structure": "a calculated one from the Alexandria database"}, "values": {"net_doping_per_cm3": [1e+18, 1e+19, 1e+20, 1e+21], "seebeck_coefficient_microvolt_per_K": {"300 K": [460, 273, 156, 66], "600 K": [633, 441, 264, 119], "900 K": [228, 506, 328, 156]}, "seebeck_coefficient_with_scattering_by_density_of_states_microvolt_per_K": {"300 K": [376, 185, 39, 27], "600 K": [477, 295, 125, 46], "900 K": [-273, 311, 195, 70]}, "seebeck_coefficient_by_axis_microvolt_per_K": {"a": {"300 K": [468, 281, 157, 67], "600 K": [635, 444, 266, 120], "900 K": [124, 502, 330, 158]}, "c": {"300 K": [445, 259, 154, 64], "600 K": [628, 434, 260, 115], "900 K": [621, 513, 323, 152]}}, "conductivity_over_relaxation_time_1e18_per_ohm_m_s": {"300 K": [0.05, 0.5, 5.2, 50], "600 K": [0.051, 0.51, 5.1, 47], "900 K": [0.1, 0.47, 4.6, 41]}, "conductivity_over_relaxation_time_by_axis_1e18_per_ohm_m_s": {"a": {"300 K": [0.049, 0.5, 5.4, 52], "600 K": [0.052, 0.52, 5.2, 48], "900 K": [0.12, 0.49, 4.8, 43]}, "c": {"300 K": [0.053, 0.52, 4.9, 47], "600 K": [0.049, 0.49, 4.8, 43], "900 K": [0.065, 0.44, 4.3, 38]}}, "undoped_seebeck_coefficient_microvolt_per_K": {"300 K": -488, "600 K": -178, "900 K": -90}, "undoped_seebeck_coefficient_with_scattering_by_density_of_states_microvolt_per_K": {"300 K": -906, "600 K": -513, "900 K": -379}, "undoped_seebeck_coefficient_by_axis_microvolt_per_K": {"a": {"300 K": -694, "600 K": -302, "900 K": -184}, "c": {"300 K": 702, "600 K": 614, "900 K": 555}}, "undoped_conductivity_over_relaxation_time_1e18_per_ohm_m_s": {"300 K": 1.7e-06, "600 K": 0.0051, "900 K": 0.1}, "undoped_conductivity_over_relaxation_time_by_axis_1e18_per_ohm_m_s": {"a": {"300 K": 2.2e-06, "600 K": 0.0066, "900 K": 0.14}, "c": {"300 K": 7.5e-07, "600 K": 0.0021, "900 K": 0.04}}, "undoped_carriers_of_each_sign_per_cm3": {"300 K": 10000000000000.0, "600 K": 3.4e+16, "900 K": 7.9e+17}, "fermi_level_below_the_valence_band_top_eV": {"300 K": [-0.06, 0.0, 0.1, 0.26], "600 K": [-0.21, -0.08, 0.05, 0.24], "900 K": [-0.36, -0.21, -0.03, 0.2]}, "conductivity_mass_in_electron_masses": {"300 K": [0.56, 0.56, 0.54, 0.56], "600 K": [0.55, 0.55, 0.55, 0.6], "900 K": [0.61, 0.61, 0.61, 0.68]}, "seebeck_mass_in_electron_masses": {"300 K": [0.77, 0.82, 1.4, 2.3], "600 K": [1.5, 1.5, 1.8, 2.2], "900 K": [1.9, 1.9, 2.0, 2.2]}, "highest_power_factor_over_relaxation_time_1e10_W_per_m_K2_s": {"300 K": 23, "600 K": 66, "900 K": 100}, "doping_at_that_power_factor_per_cm3": {"300 K": 7e+20, "600 K": 9e+20, "900 K": 1e+21}, "seebeck_coefficient_at_that_power_factor_microvolt_per_K": {"300 K": 81, "600 K": 127, "900 K": 156}, "with_a_coefficient_of_at_least_100_microvolt_per_K": {"highest_power_factor_over_relaxation_time_1e10_W_per_m_K2_s": {"300 K": 22}, "doping_at_that_power_factor_per_cm3": {"300 K": 4e+20}, "seebeck_coefficient_at_that_power_factor_microvolt_per_K": {"300 K": 100}}, "gap_of_these_bands_eV": 0.7}, "ground_state": {"method": "r²SCAN+rVV10", "program": "dft", "energy_above_hull_meV_per_atom": 76, "magnetic_order": "none"}, "notes_on_the_results": {"notes": ["The bands are r²SCAN's, corrected by a fit to HSE06's own levels at 58 k-points. Near the edges the fit misses a point that is left out of it by about 2 meV, on average.", "The bands have a gap of 0.70 eV, against a gap of 0.47 eV in r²SCAN with spin–orbit coupling.", "Within 0.3 eV of their top, the valence bands have maxima at Γ (one valley) and at a point near k = (0.28, 0, 0.94) (6 valleys, 0.11 eV lower). Here k is in the reciprocal axes of the conventional cell. Valleys with a barrier of under 15 meV between them count as one. Where two bands cross, the interpolation can make the crossing look like a valley.", "The sums count the calculated bands' states within 1.2 eV of the band edges, with BoltzTraP2's limit on the Fermi function's argument (fd._FD_XMAX) set to 60. For the second set, our script finds the mean squared velocity at each energy in bins of 0.005 meV, on up to eight randomly shifted k-meshes.", "BoltzTraP2 interpolated the bands from 573 k-points that symmetry leaves distinct, and misses further points near the edges by about 1 meV. The crystal's lattice planes lie up to 9.3 Å apart, so each k-point near a band edge was put on a line of 12 across the zone, at right angles to those planes. As a check, the sums were repeated with lines of half as many, and with a Fourier series that is smoother from one line to the next, each time with other random shifts. That changes the given tables of Seebeck coefficients and conductivities by 3% or less, with a coefficient's size taken as at least 86 μV/K and at most 500.", "The undoped crystal's own electrons and holes change the coefficient by 10 μV/K or more up to 10¹⁹ per cm³ at 900 K, and the second set's often at heavier doping and lower temperature too. Those values hang on the gap, and on giving electrons and holes the same relaxation time.", "The undoped values hang on the gap, and the coefficient above all on the assumption that electrons and holes have the same relaxation time. At 300 and 600 K they hold only for a perfect crystal, since a real one's defects can outnumber so few carriers.", "The highest power factor is sought among the dopings of 10¹⁷ to 10²¹ per cm³ that give the coefficient the carriers' own sign, and leave the Fermi level within 0.5 eV of the gap. At 900 K it is still rising at one of those limits. At 300 K its coefficient is under 100 μV/K in size, so the carriers' own conduction of heat would leave a poor thermoelectric.", "The remaining notes are on the crystal's structure and ground state.", "The crystal lies 76 meV per atom above another structure of this formula, one from the Materials Project in space group Pnma, whose strongest bonds, judged by their lengths, form chains."]}, "run_times": {"this_property": ["r²SCAN single point, 2 runs (5 atoms): 4 s (100 k-points) and 7 s (432 k-points) on 4 vCPUs (AMD EPYC).", "r²SCAN single point with band energies, 2 runs (5 atoms, 242 k-points): 9 s (bands at 104 k-points) and 9 s (bands at 7 k-points) on 4 vCPUs (AMD EPYC).", "r²SCAN+SOC single point with band energies, 3 runs (5 atoms, 200 k-points): from 6 s (bands at 139 k-points) to 10 s (bands at 49 k-points) on 16 vCPUs, summing to 23 s.", "r²SCAN+SOC single point with band energies, 3 runs (5 atoms, 200 k-points): from 11 s (bands at 5 k-points) to 14 s (bands at 10 k-points) on 4 vCPUs (Intel Xeon), summing to 36 s.", "Gaussian-process model of a hybrid's correction to the bands, 3 runs: 1 s each on 4 vCPUs (AMD EPYC), summing to 3 s.", "HSE06+SOC single point with band energies, 2 runs (5 atoms, 64 k-points, light settings): 1.8 min (bands at 28 k-points) and 1.9 min (bands at 20 k-points) on 16 vCPUs (Intel Xeon).", "r²SCAN+SOC single point with band energies, 2 runs (5 atoms, 200 k-points): 24 s (bands at 188 k-points) and 24 s (bands at 187 k-points) on 16 vCPUs (Intel Xeon).", "BoltzTraP2, band interpolation and Boltzmann transport, 3 runs (5 atoms, 4 bands): from 20 s to 25 s (both of those: 573 irreducible k-points) on 4 vCPUs (AMD EPYC), summing to 66 s.", "BoltzTraP2, band interpolation and search for valleys (5 atoms, 4 bands, 204 irreducible k-points): 7 s on 4 vCPUs (AMD EPYC).", "Together these used 87 vCPU-minutes."]}}